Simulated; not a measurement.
{"formula": "Tc2MnBe16", "space_group": "R3m", "property": "pair of antisites", "of": {"defect": "Be and Mn on each other's sites", "charge": 0}, "method": {"name": "r²SCAN supercell, relaxed in a fixed cell", "program": "dft", "known_error": "It wasn't checked against measurement; in our tests larger cells changed it by up to 0.52 eV, and may change it by more where the two atoms aren't neighbours or leave their sites."}, "notes": ["Two nearby atoms of unlike elements, from among Be, Mn and Tc, were exchanged in an antiferromagnetic supercell of 76 atoms that repeats every 9.2 Å, and all atoms were relaxed in the fixed cell.", "An element's sites are numbered in the order in which the structure lists them.", "The remaining notes are on the crystal's structure and ground state.", "r²SCAN can give a metal moments that are too large, or that the real one lacks, and can choose the wrong order."], "structure": {"cell": {"a": 7.316, "c": 10.566}, "sites": [["Tc", "3a", 0, 0, 0], ["Tc", "3a", 0, 0, 0.3259], ["Mn", "3a", 0, 0, 0.5671], ["Be", "3a", 0, 0, 0.7752], ["Be", "9b", 0.1613, 0.8387, 0.1496], ["Be", "9b", 0.1685, 0.8315, 0.4968], ["Be", "9b", 0.1719, 0.8281, 0.8424], ["Be", "18c", 0.0276, 0.3608, 0.328]], "relaxed_in": "r²SCAN", "starting_structure": "a calculated one from the Alexandria database"}, "values": {"energy_to_exchange_two_nearby_atoms_eV": -0.08}, "ground_state": {"method": "r²SCAN", "program": "dft", "energy_above_hull_meV_per_atom": 56, "magnetic_order": "antiferromagnetic"}, "notes_on_the_results": {"notes": ["The cheapest pair is Be1–Mn (2.20 Å), whose exchange takes −0.08 eV. Since that is below zero, the crystal is lower with some atoms exchanged than in this order.", "The mean distance to the atoms that were nearest to each site goes from 2.24 to 2.32 Å with Mn on Be1's site (1 Tc and 7 Be, which end at 2.19 to 2.57 Å) and from 2.36 to 2.37 Å with Be on Mn's site (1 Mn and 12 Be, which end at 2.18 to 2.54 Å).", "The exchanged atoms' moments: Mn +2.4 μB, against +2.5 on its own site. Each is counted in a sphere whose size follows the atom's shortest bond, so part of a change can come from that. It has a net moment of 0.24 μB.", "A learned potential (PET-OMat) gave DFT its first guesses, and found no other low minimum by pushing the atoms around this pair, leaving aside any in which it goes back. Also relaxed: Mn–Tc1 (4.57 Å), 0.29 eV higher; Be1–Tc2 (4.75 Å), 0.39 eV higher; Mn–Tc2 (2.55 Å), 0.59 eV higher; Be5–Mn (2.44 Å), 0.79 eV higher; Be5–Mn (2.45 Å), 0.80 eV higher; another Be5–Mn (2.45 Å), 0.81 eV higher; Be2–Mn (2.35 Å), 0.81 eV higher; another Be2–Mn (2.35 Å), 0.83 eV higher; Be1–Tc1 (2.38 Å), 1.22 eV higher. That comparison is only on the relaxation's coarser k-points. Further pairs were relaxed only with that potential, which puts Be4–Mn (3.71 Å), another Be4–Mn (3.71 Å), Be4–Mn (3.64 Å) and 29 more higher, though it can misrank them."]}, "run_times": {"this_property": ["The learned potential PET-OMat, relaxations of a supercell with an antisite pair (76 atoms, 42 defect positions): 90 s on 16 vCPUs (AMD EPYC).", "r²SCAN relaxation in a fixed cell, 14 runs (76 atoms, 3×3×3 k-mesh, spin-polarised): from 39 s (4 steps) to 2.8 min (5 steps) on 16 vCPUs, summing to 20 min.", "r²SCAN single point, 19 runs (spin-polarised): from 17 s (38 atoms, 54 k-points) to 2.5 min (76 atoms, 216 k-points) on 16 vCPUs, summing to 17 min.", "Together these used 10 vCPU-hours.", "Its runs, timed or not, include those on the perfect crystal."]}}